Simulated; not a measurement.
{"formula": "Sr2TeSe", "space_group": "P4/mmm", "property": "effective masses", "method": {"name": "r²SCAN+rVV10 without spin–orbit coupling or phonons, as the bare bands' conductivity masses, averaged over each edge's carriers at 300 K", "program": "The DFT code and BoltzTraP2 26.3.1", "known_error": "In our tests against HSE06 with spin–orbit coupling, r²SCAN's mean masses were 8% off for the electrons of 12 semiconductors and 13% off for the holes of nine, which were mostly too light."}, "notes": ["A carrier's mass is the harmonic mean over directions.", "The distance to the next band is the least at one k-point, among the states within 0.1 eV of the edge.", "Spin–orbit coupling on its heavy atoms can change the masses markedly.", "Spin–orbit coupling splits a degenerate valence top, and can make the holes' density-of-states mass lighter.", "The remaining notes are on the crystal's structure and ground state.", "The gap in r²SCAN+rVV10 is typically 20 to 30% too narrow, by our tests.", "With spin–orbit coupling a gap in r²SCAN+rVV10 is usually too narrow, so it needn't be nearer the real one than the gap without."], "caution": "The crystal's structure or ground state is in some doubt; see the notes after the results.", "values": {"electron_mass_mₑ": 0.37, "electron_masses_by_direction_mₑ": {"in the ab plane": 0.31, "along c": 0.61}, "electron_density_of_states_mass_mₑ": 0.58, "effective_density_of_conduction_states_at_300_K_per_cm3": 1.1e+19, "conduction_bottom_at": "Γ", "distance_to_the_next_conduction_band_eV": 0.0, "hole_mass_mₑ": 0.7, "hole_masses_by_direction_mₑ": {"in the ab plane": 0.64, "along c": 0.85}, "hole_density_of_states_mass_mₑ": 1.2, "effective_density_of_valence_states_at_300_K_per_cm3": 3.5e+19, "valence_top_at": "Γ", "distance_to_the_next_valence_band_eV": 0.0}, "structure": {"cell": {"a": 4.575, "c": 6.471}, "sites": [["Sr", "1a", 0, 0, 0], ["Sr", "1d", 0.5, 0.5, 0.5], ["Te", "1b", 0, 0, 0.5], ["Se", "1c", 0.5, 0.5, 0]], "relaxed_in": "r²SCAN+rVV10", "starting_structure": "a calculated one from the Alexandria database"}, "ground_state": {"method": "r²SCAN+rVV10", "program": "dft", "energy_above_hull_meV_per_atom": 43, "magnetic_order": "none"}, "notes_on_the_results": {"notes": ["Two bands meet at the valence top, to within 5 meV.", "The remaining notes are on the crystal's structure and ground state.", "Another structure of this formula, one from Alexandria in space group R-3m, lies 26 meV per atom below the crystal."]}, "run_times": {"this_property": ["r²SCAN+rVV10 single point with band energies, 4 runs (4 atoms, 64 k-points): from 5 s (bands at 50 k-points) to 12 s (bands at 120 k-points) on 4 vCPUs (AMD EPYC), summing to 34 s.", "r²SCAN+rVV10 single point with band energies, 2 runs (4 atoms, 64 k-points, bands at 320 k-points): 6 to 7 s each on 16 vCPUs (AMD EPYC).", "BoltzTraP2, band interpolation and Boltzmann transport (4 atoms, 5 bands, 521 irreducible k-points): 16 s on 4 vCPUs (AMD EPYC).", "Together these used 6.8 vCPU-minutes."]}}